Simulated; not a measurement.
{"formula": "IrGa", "space_group": "C2/m", "property": "Mössbauer parameters", "of": {"nucleus": "193Ir"}, "method": {"name": "r²SCAN", "program": "dft", "known_error": "These runs use's own PAW data, which differ from the ground state's."}, "notes": ["Spin–orbit coupling is left out, which can move the gradients at and beside Ir. In our tests it moved some heavy elements' by next to nothing, and Bi's in Bi₂Se₃ by over half."], "caution": "The crystal's structure or ground state is in some doubt; see the notes after the results.", "values": {"sites": {"Ir": {"isomer_shift_mm_per_s": -1.05, "quadrupole_splitting_mm_per_s": 0.51, "Vzz_1e21_V_per_m2": 3.28, "asymmetry": 0.03, "Vzz_axis": "along c"}}}, "structure": {"cell": {"a": 9.315, "b": 2.905, "c": 4.382, "beta": 106.94}, "sites": [["Ir", "4i", 0.1228, 0, 0.2958], ["Ga", "4i", 0.381, 0, 0.1992]], "relaxed_in": "r²SCAN", "starting_structure": "a calculated one from the Alexandria database"}, "ground_state": {"method": "r²SCAN", "program": "dft", "energy_above_hull_meV_per_atom": 66, "magnetic_order": "none"}, "notes_on_the_results": {"notes": ["The parameters are for atoms at rest. Velocities are for the γ ray of 73 keV. The splitting has the sign of eQVzz, for the ground level's tabulated quadrupole moment Q of +751 mb (Stone, IAEA, INDC(NDS)-0833, 2021).", "By Löwdin's projections in the DFT code, Ir's d orbitals hold 8.10 electrons, and dxy + dx²−y² − (dxz + dyz)/2 − dz² is −0.12, with z along the axis of Vzz. These counts move charge from anions to cations, so they compare only between sites with like neighbours, and to about 0.03 electron. A positive imbalance makes Vzz more positive, but uneven p orbitals, which aren't counted, often outweigh it.", "The isomer shift is against Ir metal, from the density at the nucleus by a straight line that is fitted to the measured shifts of 7 sites. So few sites make the known error itself unsure, and five of them are complex ions, which we calculated in salts of our own choice.", "The remaining notes are on the crystal's structure and ground state.", "The crystal lies 66 meV per atom above another structure of this formula, one built by analogy with a form of ZrIr, in space group C2/m too but with its atoms arranged differently.", "Another structure of this formula, a measured one (COD 1523837) in space group Pm-3m, lies 56 meV per atom below the crystal."]}, "run_times": {"this_property": ["r²SCAN single point with electric field gradients (4 atoms, 18,720 k-points): 82 s on 16 vCPUs (Intel Xeon).", "r²SCAN single point with electric field gradients on a coarser k-mesh as a check (4 atoms, 7,695 k-points): 78 s on 4 vCPUs (Intel Xeon).", "r²SCAN single point (4 atoms, 3,920 k-points): 28 s on 16 vCPUs (Intel Xeon).", "Together these used 35 vCPU-minutes."]}}